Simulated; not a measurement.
{"title": "Br• taking H from (*Ge)₂(*GeH)GeH, on Ge(100)-(2×1), with one H on each dimer atom", "sort": "abstraction by a radical", "process": "chemical etching, by neutral molecules or atoms in a vacuum, with no ions, light or solvent", "equation": "(*Ge)₂(*GeH)GeH + Br(g) → (*Ge)₂(*GeH)Ge• + HBr(g)", "notation": "A star marks an atom that is bound to the rest of the solid, a dot a dangling bond, and (g) one molecule or atom in the gas.", "surface": "Ge(100)-(2×1), with one H on each dimer atom.", "molecules": ["Br, bromine atom"], "series": [{"series": "A radical takes an atom from the surface (the surface: Ge(100)-(2×1), with one H on each dimer atom; the site: 1; the bond: to H; the atom's end groups: H; the atom's bonds to the solid: 3)", "what_changes": "the etchant", "here": "Br"}, {"series": "A radical takes an atom from the surface (the etchant: Br; the atom's end groups: H; the atom's bonds to the solid: 3; the kind of bond: an end group's)", "what_changes": "the surface and its site", "here": "Ge(100)-(2×1), with one H on each dimer atom; site 1; (*Ge)₂(*GeH)GeH; bond to H"}], "method": {"slab": "The slab was cut from the bulk crystal, with 7 atomic layers and an H-capped back. The lowest 2 layers and their H are held. For this record DFT relaxed all but the 32 held atoms of the slab's 80 (Ge₅₆H₂₄), in a periodic cell of 11.31 by 11.31 Å at 90° (1.28 nm²) that is 27.5 Å high. The cell's sides and the held atoms' places were set beforehand, with our DFT code, another plane-wave PAW code.", "dft": "Plane-wave PAW DFT in VASP 6.6.1, with a cutoff of 500 eV, a 2×2 mesh of k-points shifted from Γ by 0.5 and 0.5 of a step, Gaussian smearing of 0.01 eV and a dipole correction. Each gas is one molecule in a box, at the same cutoff. The PAW datasets are VASP's Br_GW, Ge_GW, Ge_d and H_GW, whose projectors are applied in real space on slabs. Of an element's two, the one with the d shell as valence is for its atoms in the bonds that the search named, those that leave, those bound to N, O or F before the step, and a gas's. Structures were converged on r²SCAN+rVV10's own forces, to 0.045 eV/Å unless a doubt says otherwise, by our optimiser, in which a learned potential only chooses the next point. Each energy is then a single point from a fresh start, with its total moment held at a whole number. Where a closed shell on a slab had orbitals that polarise easily, or a narrow gap, a start with opposed moments was tried too, and a triplet if that won, if the gap was narrow or, in r²SCAN+rVV10, if one atom had filled and empty levels close together. A molecule with a small gap was tried at other total moments. Other methods began from r²SCAN+rVV10's moments, and on a slab kept an open shell's total. The lowest state is given, and that search can miss a lower one. The values in HSE06-D3(BJ), rev-vdW-DF2 and RPBE are such single points on r²SCAN+rVV10's structures, and not those methods' own minima or saddles. RPBE has no dispersion term, so can put a state that dispersion binds, as it does a large adsorbed molecule, far too high. Short launches in RPBE start each run, seed its spins, and print the charges of r²SCAN+rVV10's orbitals, which they then hold still. Their energies and forces, of which VASP can warn, aren't used. HSE06's exact exchange is on VASP's coarser grid (PRECFOCK = Fast), which by an estimate puts about 1% of such cases off by 0.02 to 0.05 eV, or over 10% of a small value.", "search": "Paths were searched with the potential PET-MAD (PET-MAD-S 1.6, learned from r²SCAN without spin), with D3(BJ) added. From 1 choice of reacting atoms it relaxed 107 poses with the bonds half made, tried to climb from 13 of them to saddles, and drove the bonds from 10 other starts, and found 16 paths, repeats included. One of the lowest paths was then tried in DFT. A lower path, or another reaction altogether, may exist. Any barrier between the gas and the path's start wasn't searched for in DFT. Beside those counts, a second search from 30 new starts, with another learned potential, offered DFT one further path. The lowest product was also sought by a second search, from new starts.", "clusters": "A value “on a cluster” is the slab's in HSE06-D3(BJ), plus the named method's less HSE06-D3(BJ)'s on H10BrGe4, which is cut from each structure around the reacting atoms, with H on its 8 cut bonds. A gas is its own cluster. Those runs are PySCF's, all-electron and scalar-relativistic (X2C), with density fitting and no counterpoise correction. The functionals are in x2c-TZVPPall with added diffuse functions, and the VV10 and rVV10 terms are evaluated on densities that were converged without them. CCSD(T) is on restricted Hartree–Fock orbitals in x2c-TZVPPall, with a frozen core, and without the empty natural orbitals that MP2 and HSE06 hardly fill. MP2 adds those orbitals and the step to x2c-QZVPPall with diffuse functions, without extrapolating. Whatever the cluster leaves out, such as most of a molecule's binding by dispersion, stays the hybrid's. As a test of the cut, the change from r²SCAN+rVV10 to HSE06-D3(BJ) in the reaction energy differs by 0.03 eV between cluster and slab, or 4% of that value. In six steps of deposition, ωB97M-V's values on a cluster lay a mean 0.07 eV (6%) from its values on the whole slab in our DFT code, mostly binding more, and 0.19 eV (25%) for one adsorption.", "zero_point_terms": "They are harmonic, from the vibrations of 7 atoms at and around the reacting bonds, with all the others held. DFT's are from central differences of 0.03 Å, which soften the turning of an X–H, so that a free H₂'s or HF's reads up to about 200i cm⁻¹. "}, "known_errors": ["For five abstractions of H from silanes and germane by H or Br atoms in the gas, whose measured activation energies are 0.03 to 0.22 eV, r²SCAN+rVV10 and HSE06-D3(BJ) gave no barrier, and CCSD(T) on r²SCAN+rVV10's paths was 67% too low, so all missed our mark. These checks, and any counts of repeated searches, are from calculations in our DFT code, another code. The quickest 26 of 28 steps that were searched afresh in both codes had the same sort of outcome, though in one a search found only a part of the path. Their r²SCAN+rVV10 barriers and other energies differed by a mean 0.018 eV (under 2%), and by at most 0.05 eV but for two reaction energies (0.13 and 0.28 eV), whose searches probably found different products. The other 2 weren't compared.", "In a random 44 steps with a whole barrier, a harder search from another seed moved that by a mean 0.04 eV (3%), and lowered no highest saddle by over 0.05 eV, but in two it found only a barrier 0.3 or 0.5 eV (5 or 48%) higher. Of eight with a partial or stray path, it lowered one by 1.05 eV (75% of those barriers' mean). Of 11 with no barrier, it gave a saddle in one. ", "Energies are electronic ones, extrapolated to no smearing, with no zero-point, thermal or entropy terms and no spin–orbit coupling. They hold for this slab and coverage, and the slab's size wasn't varied for this case."], "doubts": ["Semilocal DFT spreads an unpaired electron too widely, which usually lowers a radical's barriers, and can remove them.", "Spin–orbit coupling is left out. It lowers a free halogen atom more than a bound one, so energies from the gas are too low, slightly for Cl and most for I.", "Some of these results are doubtful; see the notes after them."], "reacting_bonds": {"mechanism_searched": "The radical takes H from Ge, and leaves with it.", "site_and_mechanism": "directly", "bonds_to_form": ["Br81–H73"], "bonds_to_break": ["Ge49–H73"]}, "outcome": "No barrier was found along this path. DFT followed it downhill to the reacted state. It starts 0.35 eV below the reactants apart, with the gas's nearest atom 3.2 Å from one of the surface's. The gas can also stay whole, as the adsorbed complex, and the barrier from that is unknown. The step's largest rise is from the path's end to the products apart.", "values": [{"quantity": "barrier from the path's start to its end"}, {"quantity": "largest rise", "definition": "Each method's own largest rise from one state to a later one, between the reactants and the products, among the states that it calculated. In r²SCAN+rVV10 it's from the path's end to the products apart.", "eV": {"r²SCAN+rVV10": 0.28, "CCSD(T) on a cluster": 0.22, "HSE06-D3(BJ)": 0.34, "rev-vdW-DF2": 0.29, "RPBE": 0.0, "ωB97M-V on a cluster": 0.22}, "agreement": "The slab's 3 methods with dispersion span 0.06 eV, or 21% of r²SCAN+rVV10's value.", "zero_point_term_to_add_eV": {"r²SCAN+rVV10": -0.01}}, {"quantity": "adsorption energy", "definition": "The energy of the adsorbed complex less that of the reactants apart. It's negative where the gas binds, before it reacts. Only places near the reacting sites were searched.", "eV": {"r²SCAN+rVV10": -1.36, "CCSD(T) on a cluster": null, "HSE06-D3(BJ)": -1.17, "rev-vdW-DF2": -1.69, "RPBE": -1.04, "ωB97M-V on a cluster": null}, "agreement": "The slab's 3 methods with dispersion agree on the sign, and span 0.52 eV, or 38% of r²SCAN+rVV10's value. RPBE, without dispersion, has the same sign as r²SCAN+rVV10.", "zero_point_term_to_add_eV": {"r²SCAN+rVV10": 0.01}}, {"quantity": "reaction energy", "definition": "The energy of the products apart less that of the reactants apart. It's negative where the step releases energy. The surface after was relaxed from this path's end, and may not be in its lowest form.", "eV": {"r²SCAN+rVV10": -0.84, "CCSD(T) on a cluster": -0.69, "HSE06-D3(BJ)": -0.82, "rev-vdW-DF2": -0.92, "RPBE": -0.92, "ωB97M-V on a cluster": -0.7}, "agreement": "The slab's 3 methods with dispersion agree on the sign, and span 0.10 eV, or 12% of r²SCAN+rVV10's value. RPBE, without dispersion, has the same sign as r²SCAN+rVV10.", "zero_point_term_to_add_eV": {"r²SCAN+rVV10": -0.04}}, {"quantity": "reaction energy before anything leaves", "definition": "The energy of the path's end less that of the reactants apart.", "eV": {"r²SCAN+rVV10": -1.13, "CCSD(T) on a cluster": -0.92, "HSE06-D3(BJ)": -1.16, "rev-vdW-DF2": -1.21, "RPBE": -0.86, "ωB97M-V on a cluster": -0.92}, "agreement": "The slab's 3 methods with dispersion agree on the sign, and span 0.08 eV, or 7% of r²SCAN+rVV10's value. RPBE, without dispersion, has the same sign as r²SCAN+rVV10.", "zero_point_term_to_add_eV": {"r²SCAN+rVV10": -0.03}}, {"quantity": "desorption energy of what leaves", "definition": "The energy of the products apart less that of the path's end. It includes the surface's relaxation afterwards, and no barrier to it was searched for.", "eV": {"r²SCAN+rVV10": 0.28, "CCSD(T) on a cluster": 0.22, "HSE06-D3(BJ)": 0.34, "rev-vdW-DF2": 0.29, "RPBE": -0.06, "ωB97M-V on a cluster": 0.22}, "agreement": "The slab's 3 methods with dispersion agree on the sign, and span 0.06 eV, or 21% of r²SCAN+rVV10's value. RPBE, without dispersion, has the opposite sign to r²SCAN+rVV10.", "zero_point_term_to_add_eV": {"r²SCAN+rVV10": -0.01}}], "notes": ["A separate search over sites and conformers found no product of this equation alone that lies more than 0.05 eV below this path's.", "DFT's first path had no barrier, and ended on the surface, before anything left, at -1.13 eV from the reactants apart in r²SCAN+rVV10. It then tried the proposed paths whose products the potential put lower. That gave a path whose saddles and end reach -0.90 eV, and whose reaction energy, with any further reactions, is -0.84 eV. It was less sound or not clearly better, so this record gives the first. The first's reaction energy is -0.84 eV.", "CCSD(T) on a cluster gave no energy for the adsorbed complex. A closed shell or a doublet on the cluster can't stand for the slab's spin.", "ωB97M-V on a cluster gave no energy for the adsorbed complex. A closed shell or a doublet on the cluster can't stand for the slab's spin.", "HSE06-D3(BJ)'s values, and any that build on them, are less sure for the adsorbed complex, where r²SCAN+rVV10's gap is under 0.3 eV, since exact exchange on so few k-points can open a false gap."], "states": {"about": "All of these are r²SCAN+rVV10's, unless a key names another method. An atom's number is its place in the cell, and a bonded neighbour is any atom within about 1.3 times the sum of the covalent radii, which at a saddle can be a mere contact. Energies count from the surface before the step, with any arriving gas far away. Stiff vibrations are the harmonic ones above 1300 cm⁻¹, of the atoms around the reacting bonds alone. An atom's moment is that within its Voronoi cell. A slab's gap and edges are those of the whole thin slab at its k-points, surface states and underside included, so they aren't the material's own. Those points omit Γ, so they can overstate even the slab's gap, and serve only to compare states. Where a molecule has no bound empty level, its LUMO is a state of its box. The dipole is the whole cell's, and is positive where its positive end is on top. Bader's charges are left out where their basins were doubtful, and on a slab with covalent bonds between like atoms, where their signs can mislead. Hirshfeld's are on another scale, and are usually several times smaller. ", "in_order": [{"state": "the surface before the step", "is": "a minimum", "lengths_Å": {"Ge49–H73": 1.54}, "stiff_vibrations_per_cm": [2051, 2076], "bonded_neighbours_Å": {"Ge49": "H73 1.54, Ge41 2.45, Ge42 2.45, Ge52 2.50", "H73": "Ge49 1.54"}, "hirshfeld_charges_e": {"Ge49": 0.06, "H73": -0.06}, "gap_eV": {"r²SCAN+rVV10": 1.39, "HSE06-D3(BJ)": 1.74}, "band_edges_from_the_vacuum_eV": {"r²SCAN+rVV10": {"highest_filled": -4.92, "lowest_empty": -3.54}, "HSE06-D3(BJ)": {"highest_filled": -5.11, "lowest_empty": -3.36}}, "dipole_e_Å": -0.02}, {"state": "the arriving gas", "is": "an atom of Br", "bonded_neighbours_Å": {"Br81": "none"}, "hirshfeld_charges_e": {"Br81": 0.0}, "moments_muB": {"molecule": 1.0, "Br81": 1.0}}, {"state": "the adsorbed complex", "is": "a minimum off the path, the lowest that was found with the gas whole, which may lie at another site", "energy_eV": -1.36, "lengths_Å": {"Br81–Ge46": 2.98, "Br81–Ge41": 2.99}, "stiff_vibrations_per_cm": [2081, 2093], "bonded_neighbours_Å": {"Ge41": "Ge49 2.45, Ge56 2.45, Ge33 2.50, Ge36 2.52", "Ge46": "Ge53 2.45, Ge54 2.45, Ge33 2.50, Ge38 2.52", "Br81": "none"}, "hirshfeld_charges_e": {"Ge41": 0.03, "Ge46": 0.03, "Br81": -0.22}, "moments_muB": {"cell": 1.0}, "gap_eV": {"r²SCAN+rVV10": 0.05, "HSE06-D3(BJ)": 0.12}, "dipole_e_Å": -0.4}, {"state": "the path's start", "is": "no minimum, but the point from which DFT's free relaxation began, as the potential's search placed it", "energy_eV": -0.35, "lengths_Å": {"Br81–H73": 3.15, "Ge49–H73": 1.54}}, {"state": "the path's end", "is": "a minimum", "energy_eV": -1.13, "lengths_Å": {"Br81–H73": 1.48, "Ge49–H73": 2.23}, "stiff_vibrations_per_cm": [1937, 2081], "bonded_neighbours_Å": {"Ge49": "Ge42 2.45, Ge41 2.45, Ge52 2.51", "H73": "Br81 1.48", "Br81": "H73 1.48"}, "hirshfeld_charges_e": {"Ge49": 0.03, "H73": 0.02, "Br81": -0.07}, "moments_muB": {"cell": 1.0, "Ge49": 0.39, "H73": 0.14}, "gap_eV": {"r²SCAN+rVV10": 0.55, "HSE06-D3(BJ)": 0.89}, "dipole_e_Å": -0.21}, {"state": "the surface after the step", "is": "a minimum", "stiff_vibrations_per_cm": [2076], "bonded_neighbours_Å": {"Ge49": "Ge42 2.46, Ge41 2.46, Ge52 2.52"}, "hirshfeld_charges_e": {"Ge49": 0.01}, "moments_muB": {"cell": 1.0, "Ge49": 0.58}, "gap_eV": {"r²SCAN+rVV10": 0.75, "HSE06-D3(BJ)": 1.09}, "band_edges_from_the_vacuum_eV": {"r²SCAN+rVV10": {"highest_filled": -4.94, "lowest_empty": -4.18}, "HSE06-D3(BJ)": {"highest_filled": -5.12, "lowest_empty": -4.02}}, "dipole_e_Å": -0.04}, {"state": "the leaving gas", "is": "a molecule of HBr", "lengths_Å": {"Br81–H73": 1.42}, "stiff_vibrations_per_cm": [2648], "bonded_neighbours_Å": {"H73": "Br81 1.42", "Br81": "H73 1.42"}, "hirshfeld_charges_e": {"H73": 0.09, "Br81": -0.09}, "homo_lumo_gap_eV": {"r²SCAN+rVV10": 6.78, "HSE06-D3(BJ)": 7.31}}]}, "structures": {"about": "Positions in Å of the reacting groups and the atoms that hold them, with the vacuum along +z. The minima and saddles are r²SCAN+rVV10's. The slab is periodic in its plane, so two bonded atoms may be printed a cell apart.", "the path's start": "Ge41 4.34 4.16 14.05; Ge42 7.15 6.97 14.04; Ge49 6.19 5.13 15.34; Ge52 7.95 3.36 15.32; H73 5.81 5.50 16.78; Br81 5.34 5.58 19.90", "the path's end": "Ge41 4.31 4.16 14.01; Ge42 7.15 7.00 14.02; Ge49 6.20 5.11 15.25; Ge52 7.98 3.34 15.28; H73 4.74 5.56 16.88; Br81 3.54 5.82 17.71"}, "notes_on_the_results": {"doubts": ["In the adsorbed complex the gas has no covalent bond to the surface, but has taken 0.6 of an electron from it by Bader's charges, and the gap is only 0.05 eV. Semilocal DFT favours such a transfer, so that state is probably too low.", "In the adsorbed complex the slab has no gap over its k-points, as where a carrier spreads through it, so its total moment is only the one that was imposed. "]}, "run_times": ["search for the step's paths with the learned potential PET-MAD and D3(BJ) (81 atoms): 380 s on 16 vCPUs (AMD EPYC).", "starts for a second search with the learned potential PET-MAD and D3(BJ) (81 atoms): 199 s on 8 vCPUs (AMD EPYC).", "searches for saddles and their ends with a learned potential, and not DFT (81 atoms): 14 s on one shared H100.", "single points on a second search's paths with the learned potential PET-MAD and D3(BJ) (81 atoms): 38 s on 4 vCPUs (AMD EPYC).", "search for the lowest product with the learned potential PET-MAD and D3(BJ) (81 atoms): 91 s on 16 vCPUs (AMD EPYC).", "first guesses at the step's saddles with the learned potential PET-MAD and D3(BJ) (81 atoms): 288 s on 16 vCPUs (AMD EPYC).", "relaxations with a learned potential, and not DFT (79 atoms): 4 s on one shared H100.", "checks of the proposed structures with the learned potential PET-MAD and D3(BJ) (81 atoms): 31 s on 8 vCPUs (AMD EPYC).", "single points of a molecule or a capped cluster in HSE06-D3(BJ), ωB97M-V, r²SCAN+rVV10, in a triple-zeta basis, in PySCF, 5 runs (1 to 15 atoms): 11 to 431 s each on 8 vCPUs (AMD EPYC, Intel Xeon).", "CCSD(T) of a molecule or a capped cluster in a triple-zeta basis, with MP2 in a quadruple-zeta one, in PySCF, 2 runs (13 to 14 atoms): 367 to 1,917 s each on 16 vCPUs (AMD EPYC, Intel Xeon).", "CCSD(T) of a molecule or a capped cluster in a triple-zeta basis, with MP2 in a quadruple-zeta one, in PySCF, 2 runs (1 to 2 atoms): 11 to 15 s each on 8 vCPUs (Intel Xeon).", "CCSD(T) of a molecule or a capped cluster in a triple-zeta basis, with MP2 in a quadruple-zeta one, in PySCF (15 atoms): 5,042 s on 32 vCPUs (Intel Xeon)."]}